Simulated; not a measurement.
{"formula": "BaAgCrTe3", "space_group": "P2_1/m", "property": "effective masses", "method": {"name": "r²SCAN+rVV10 without spin–orbit coupling or phonons, as the bare bands' conductivity masses, averaged over each edge's carriers at 300 K", "program": "The DFT code and BoltzTraP2 26.3.1", "known_error": "We have no test on magnets, whose masses depend strongly on the functional."}, "notes": ["A carrier's mass is the harmonic mean over directions.", "The distance to the next band is the least at one k-point, among the states within 0.1 eV of the edge.", "The moments are held in their order, which a real crystal may have lost at 300 K. Another order, even of nearly the same energy, can halve or double a heavy mass.", "The remaining notes are on the crystal's structure and ground state.", "The ground state's band edges weren't searched for again with spin–orbit coupling, so its gap with that may be too wide. The ground state's two gaps alone don't show whether spin–orbit coupling has inverted the bands.", "r²SCAN+rVV10 can choose the wrong magnetic order, or give one to a crystal that really has none."], "caution": "Some of these results are doubtful; see the notes after them.", "structure": {"cell": {"a": 8.261, "b": 4.329, "c": 10.09, "beta": 106.98}, "sites": [["Ag", "2e", 0.0736, 0.25, 0.0906], ["Ba", "2e", 0.2256, 0.25, 0.7776], ["Cr", "2e", 0.6749, 0.25, 0.6494], ["Te", "2e", 0.1109, 0.25, 0.376], ["Te", "2e", 0.5459, 0.25, 0.3689], ["Te", "2e", 0.7158, 0.25, 0.94]], "relaxed_in": "r²SCAN+rVV10", "starting_structure": "a calculated one from the Open Quantum Materials Database"}, "values": {"electron_mass_mₑ": 0.88, "electron_masses_by_direction_mₑ": {"along b": 0.52, "along c": 0.68, "normal to the bc plane": 23}, "electron_density_of_states_mass_mₑ": 1.1, "effective_density_of_conduction_states_at_300_K_per_cm3": 3e+19, "distance_to_the_next_conduction_band_of_its_spin_eV": 0.26, "hole_mass_mₑ": 0.45, "hole_masses_by_direction_mₑ": {"along b": 0.2, "normal to the bc plane": 0.93, "along c": 1.6}, "hole_density_of_states_mass_mₑ": 0.61, "effective_density_of_valence_states_at_300_K_per_cm3": 1.2e+19, "distance_to_the_next_valence_band_of_its_spin_eV": 0.06}, "ground_state": {"method": "r²SCAN+rVV10", "program": "dft", "energy_above_hull_meV_per_atom": 29, "magnetic_order": "antiferromagnetic"}, "notes_on_the_results": {"notes": ["Spin–orbit coupling, which is left out, takes much of r²SCAN+rVV10's gap, so the real masses may be far from these, and even several times lighter.", "The gap of these bands, 0.29 eV, is well under HSE06's, 0.61, but HSE06 can overstate the gaps of such compounds, so either may be the nearer.", "The real crystal may be a metal, without these band edges.", "The magnetic cell is twice as large as the crystal's primitive cell. That folds the bands, so the next band can be the same one, brought from another wavevector.", "The remaining notes are on the crystal's structure and ground state.", "Calculated moments can open a gap as narrow as this crystal's in one that is really a metal, as r²SCAN's do in TaSe₂, though a real gap may also be wider."]}, "run_times": {"this_property": ["r²SCAN+rVV10 single point with band energies, 6 runs (24 atoms, 60 k-points, spin-polarised): from 47 s (bands at 32 k-points) to 4.9 min (bands at 320 k-points) on 16 vCPUs (AMD EPYC), summing to 17 min.", "BoltzTraP2, band interpolation and Boltzmann transport (24 atoms, 16 bands, 412 irreducible k-points): 36 s on 4 vCPUs (AMD EPYC).", "Together these used 4.7 vCPU-hours."]}}